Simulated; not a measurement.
{"formula": "YB2", "space_group": "P6/mmm", "property": "relaxed structure and ground state", "method": {"name": "r²SCAN+D4", "program": "dft", "in_general": "The crystal is relaxed with density functional theory in a plane-wave PAW code, using r²SCAN+D4, with spin. That is r²SCAN, a meta-GGA functional, with the D4 correction for dispersion forces. DFT starts from a learned potential's guess (PET-MAD or PET-OMat) where that lies near the starting structure, and from the starting structure too where the guess goes far. A few collinear magnetic orders are tried wherever a moment survives, and the relaxation keeps the starting symmetry unless such an order lowers it. All this is at 0 K, for perfectly ordered crystals, without zero-point energy, spin–orbit coupling or a Hubbard U. D4 adds an attraction between pairs of atoms, whose strength goes by their elements, their numbers of neighbours and their estimated charges, and a term for triples. For many elements the pairs' strength can change abruptly with the number of neighbours, which put steps of up to 40 meV per atom in the energies of their measured crystals as we scaled the cells. Such steps turned up with Be, Na, Mg, K, Ca, Cr, Mn, Fe, Co, Ni, Rb, Sr, Tc, Ru, Pd, In, Sn, Cs, Ba, Eu, Re, Os, Tl and Pb, though seldom with some of them. Smaller ones, of up to about 7 meV per atom, also turned up with some of the other elements, most often Mo and W."}, "values": {"volume_Å3_per_atom": 12.03, "density_g_per_cm3": 5.09, "formation_energy_eV_per_atom": -0.658, "band_gap_eV": 0.0, "magnetic_order": "none"}, "structure": {"cell": {"a": 3.29, "c": 3.849}, "sites": [["Y", "1a", 0, 0, 0], ["B", "2d", "1/3", "2/3", 0.5]], "relaxed_in": "r²SCAN+D4", "starting_structure": "a measured one from the Crystallography Open Database", "before_relaxation": {"space_group": "P6/mmm", "cell": {"a": 3.304, "c": 3.846}, "sites": [["Y", "1a", 0, 0, 0], ["B", "2d", "1/3", "2/3", 0.5]]}}, "measured": ["Measured at an unlisted temperature: a = 3.304 Å and c = 3.846 Å (High Temperatures-High Pressures 22, 453, 1990; COD 1510853). The relaxed volume is 0.8% smaller."], "notes_on_the_results": {"notes": ["Relaxed YB₂: space group P6/mmm, 3 atoms in the primitive cell, 12.03 Å³ per atom, 5.09 g/cm³", "Neighbours: Y has 12 B at 2.70 Å and 6 Y at 3.29 Å. B has 3 B at 1.90 Å and 6 Y at 2.70 Å.", "Formation energy: −0.658 eV per atom, from hcp Y (space group P6_3/mmc, ferromagnetic in r²SCAN+D4, unlike the real metal; the moments lower it by about 40 meV per atom) and α-rhombohedral B (space group R-3m).", "Magnetism: no moments. No lower state came from starting with parallel spins.", "Band gap (r²SCAN+D4): none, so it is a metal. The density of states at the Fermi level, averaged over about 0.1 eV, is 0.28 per eV per atom."]}, "run_times": {"this_calculation": ["r²SCAN+D4 single point, 4 runs (3 atoms): from 3 s (294 k-points, spin-polarised) to 4 s (1,089 k-points, light settings) on 4 vCPUs, summing to 14 s.", "r²SCAN+D4 relaxation, 2 runs (3 atoms): 4 s (1,210 k-points, 6 steps) and 7 s (6,800 k-points, 4 steps) on 4 vCPUs (AMD EPYC).", "r²SCAN+D4 single point with band energies (3 atoms, 1,440 k-points, bands at 414 k-points): 4 s on 4 vCPUs (AMD EPYC).", "Together these used 1.9 vCPU-minutes."]}}